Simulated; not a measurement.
{"formula": "Mn2O3(OH)", "space_group": "Pmc2_1", "property": "a calculation that gave no result", "of": {"calculation": "magnetocrystalline anisotropy", "settings": {"functional": "r2SCAN", "self-consistent": false}}, "method": {"name": "magnetocrystalline anisotropy, for the crystal as relaxed in r²SCAN+U (U = 1.7 eV on Mn)", "program": "dft"}, "notes": ["The remaining notes are on the crystal's structure and ground state.", "In our tests on oxides, the gap in r²SCAN with a U missed measured ones by 0.5 eV on average, and was about as often too wide as too narrow.", "r²SCAN+U can choose the wrong magnetic order, or give one to a crystal that really has none."], "structure": {"cell": {"a": 2.87, "b": 4.472, "c": 10.158}, "sites": [["Mn", "2a", 0, 0.2365, 0], ["Mn", "2b", 0.5, 0.2178, 0.2713], ["O", "2a", 0, 0.0245, 0.697], ["O", "2a", 0, 0.4534, 0.3276], ["O", "2b", 0.5, 0.0219, 0.9205], ["O", "2b", 0.5, 0.4085, 0.1018], ["H", "2a", 0, 0.2357, 0.7276]], "relaxed_in": "r²SCAN+U (U = 1.7 eV on Mn)", "starting_structure": "a calculated one from the Alexandria database"}, "ground_state": {"method": "r²SCAN+U", "program": "dft", "energy_above_hull_meV_per_atom": 6, "magnetic_order": "antiferromagnetic"}, "notes_on_the_results": {"notes": ["The anisotropy is not settled, since the spins' response to spin–orbit coupling comes out unstable. An unstable response may be the method's fault, or the calculated collinear order may be no minimum."]}, "run_times": {"this_calculation": ["r²SCAN single point with force-theorem magnetic anisotropy, stopped by an error, 3 runs (14 atoms, 80 k-points, spin-polarised): 29 to 46 s each on 16 vCPUs, summing to 2.0 min."]}}